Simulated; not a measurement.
{"formula": "La2PdRhO6", "space_group": "C2/m", "property": "electric field gradients and quadrupole couplings", "method": {"name": "r²SCAN", "program": "dft", "known_error": "In our tests on 74 crystals, none a known magnet or with a U, 83 quadrupole couplings lay typically 10% from the measured ones, but small ones can be far off, and in four salts with nearly degenerate d orbitals Fe's Mössbauer splittings were mostly 1.6 to 3 times too large."}, "notes": ["The gradients are for atoms at rest. Vzz is the tensor's principal value of largest size. A coupling is the size of eQVzz/h, for the isotope's tabulated quadrupole moment Q (Stone, IAEA, INDC(NDS)-0833, 2021). A site's number counts its element's sites in the structure's order.", "The gradients are those of the magnetic state, whose order, uneven filling of the orbitals or slight distortion can give a site a gradient or an asymmetry that the structure's symmetry forbids. Where it makes a site's atoms differ, the largest is given. An NQR line leaves out the hyperfine field of that order, which would split it.", "The remaining notes are on the crystal's structure and ground state.", "r²SCAN can choose the wrong magnetic order, or give one to a crystal that really has none."], "caution": "Some of these results are doubtful; see the notes after them.", "values": {"sites": {"La": {"Vzz_1e21_V_per_m2": -14.8, "asymmetry": 0.99, "isotope": "139La", "quadrupole_coupling_size_MHz": 73.5, "highest_NQR_line_MHz": 14.1}, "Pd": {"Vzz_1e21_V_per_m2": null}, "Rh": {"Vzz_1e21_V_per_m2": -16.2, "asymmetry": 0.14}, "O1": {"Vzz_1e21_V_per_m2": 8.22, "asymmetry": 0.36, "isotope": "17O", "quadrupole_coupling_size_MHz": 5.09, "highest_NQR_line_MHz": 1.49}, "O2": {"Vzz_1e21_V_per_m2": 8.61, "asymmetry": 0.55, "isotope": "17O", "quadrupole_coupling_size_MHz": 5.33, "highest_NQR_line_MHz": 1.52}}}, "structure": {"cell": {"a": 10.589, "b": 5.349, "c": 5.089, "beta": 112}, "sites": [["La", "4i", 0.2374, 0, 0.7219], ["Pd", "2a", 0, 0, 0], ["Rh", "2d", 0, 0.5, 0.5], ["O", "4i", 0.3023, 0, 0.2131], ["O", "8j", 0.0758, 0.2472, 0.317]], "relaxed_in": "r²SCAN", "starting_structure": "a calculated one from the Alexandria database"}, "ground_state": {"method": "r²SCAN", "program": "dft", "energy_above_hull_meV_per_atom": 71, "magnetic_order": "antiferromagnetic"}, "notes_on_the_results": {"notes": ["In 10²¹ V/m², Vzz comes out as −7.17 (asymmetry 0.20) at Pd. That isn't given as a value, since it's what is left of large parts that cancel, on which our codes have disagreed.", "Where the asymmetry is near 1, Vzz's sign and axis say little.", "The remaining notes are on the crystal's structure and ground state.", "Without a U, the gap in r²SCAN of a compound with moments on an open d shell can be several times too narrow.", "The ground state leaves out spin–orbit coupling, which is strong on Rh, and can change or remove the moments, and with them the order and any gap."]}, "run_times": {"this_property": ["r²SCAN single point with electric field gradients (20 atoms, 375 k-points, spin-polarised): 27 s on 16 vCPUs (AMD EPYC)."]}}